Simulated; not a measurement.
{"formula": "La2AgIn", "space_group": "Fm-3m", "property": "plasma frequency and Fermi velocity", "method": {"name": "r²SCAN", "program": "The DFT code and BoltzTraP2 26.3.1", "known_error": "In our tests on 28 metals, its plasma frequencies missed the measured ones by 13% in the median and were mostly too high, most of all in the magnets Fe and FeSn, at 1.7 and 2.6 times the measured."}, "notes": ["BoltzTraP2 interpolated the bands from 413 irreducible k-points. The sums over the Fermi surface are at 300 K, without spin–orbit coupling. The plasma frequency is Drude's, unscreened. All electrons are taken to have one mean free path λ, which isn't calculated. Correlations that make electrons heavier are left out.", "These are the figures of the magnetic order that is given, and can change much with that order."], "caution": "The crystal's structure or ground state is in some doubt; see the notes after the results.", "values": {"plasma_frequency_eV": 2.65, "rms_fermi_velocity_1e5_m_per_s": 3.16, "resistivity_times_mean_free_path_1e-16_ohm_m2": 27.1, "spin_polarisation_of_current_percent": -20}, "structure": {"cell": {"a": 7.815}, "sites": [["La", "8c", 0.25, 0.25, 0.25], ["Ag", "4a", 0, 0, 0], ["In", "4b", 0.5, 0.5, 0.5]], "relaxed_in": "r²SCAN", "starting_structure": "a calculated one from the Materials Project"}, "ground_state": {"method": "r²SCAN", "program": "dft", "energy_above_hull_meV_per_atom": 18, "magnetic_order": "ferromagnetic", "kind_of_order_is_decided_in_this_method": false}, "notes_on_the_results": {"notes": ["The mean plasma frequency is 1.67 eV for the majority spin and 2.06 eV for the minority spin, which add in squares. In these sums the two spins have 0.59 and 0.22 states per eV and atom, with root-mean-square velocities of 2.33 and 4.73 × 10⁵ m/s. With one relaxation time, the current's spin polarisation is 20%, in favour of the minority spin.", "The remaining notes are on the crystal's structure and ground state.", "The magnetic order is undecided, since the lowest states are too close to rank with confidence. DFT often gives a metal weak moments that the real one lacks, so this one's may not be real."]}, "run_times": {"this_property": ["r²SCAN single point with band energies, 2 runs (4 atoms, 12×12×12 k-mesh, spin-polarised): 25 s (bands at 35 k-points) and 28 s (bands at 72 k-points) on 4 vCPUs (AMD EPYC).", "r²SCAN single point with band energies, 5 runs (4 atoms, 12×12×12 k-mesh, spin-polarised): from 9 s (bands at 165 k-points) to 14 s (bands at 320 k-points) on 16 vCPUs (AMD EPYC), summing to 61 s.", "BoltzTraP2, band interpolation and Boltzmann transport, 4 runs (4 atoms, 8 bands): from 10 s (35 irreducible k-points) to 14 s (413 irreducible k-points) on 4 vCPUs (AMD EPYC), summing to 49 s.", "Together these used 23 vCPU-minutes."]}}